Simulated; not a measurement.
{"formula": "BaLaAlO4", "space_group": "P2_12_12_1", "property": "surface energy and band edges", "of": {"face": "(0 1 0)", "termination": "half a plane of La2O2, with BaO at 1.19 Å beneath it as cut", "pattern": "2 of 2 that end so"}, "method": {"name": "r²SCAN on a slab", "program": "dft"}, "notes": ["The cut leaves half of one plane on each side, and a face that ends in a whole plane can have very different values.", "The slab is bare and stoichiometric. A learned potential (PET-OMat) chose its cut and starting positions, from which r²SCAN relaxed it, with its middle held.", "The remaining notes are on the crystal's structure and ground state.", "The gap in r²SCAN is typically 20 to 30% too narrow, by our tests."], "caution": "Some of these results are doubtful; see the notes after them.", "values": {"surface_energy_J_per_m2": null, "ionisation_energy_eV": null, "electron_affinity_eV": null}, "structure": {"cell": {"a": 5.831, "b": 7.279, "c": 9.86}, "sites": [["Ba", "4a", 0.0126, 0.0859, 0.419], ["La", "4a", 0.0157, 0.2472, 0.8028], ["Al", "4a", 0.0174, 0.5271, 0.4161], ["O", "4a", 0.0053, 0.4154, 0.5753], ["O", "4a", 0.1177, 0.7496, 0.4492], ["O", "4a", 0.2414, 0.4359, 0.3159], ["O", "4a", 0.2409, 0.9874, 0.1726]], "relaxed_in": "r²SCAN", "starting_structure": "a calculated one from the Materials Project", "slab": {"atoms": 84, "thickness_A": 21.8, "surface_cell": {"a": 5.83, "b": 9.86, "gamma": 90.0}}}, "ground_state": {"method": "r²SCAN", "program": "dft", "energy_above_hull_meV_per_atom": 0, "magnetic_order": "none"}, "notes_on_the_results": {"notes": ["More than 3.5 Å below the face, neighbouring atoms move 0.8 Å against each other as the slab relaxes, so it may no longer be a piece of this crystal. So its figures are unreliable, and none is given as a value.", "The cut breaks 13.9 La–O (2.52 to 2.71 Å) and 10.4 Ba–O (2.54 to 3.05 Å) bonds per nm², besides 3.5 Ba–O (3.40 Å) contacts, for the two new faces together."], "on_the_method": {"known_error": "None applies, since it gives no value."}}, "run_times": {"this_property": ["The learned potential PET-OMat, first guess at the structure, which DFT may not use (28 atoms): 8 s on 4 vCPUs (Intel Xeon).", "The learned potential PET-OMat, screening and relaxations of candidate slabs, 4 runs (at most 128 atoms): from 2.0 min (1 face) to 11 min (13 faces) on 16 vCPUs, summing to 18 min.", "r²SCAN relaxation in a fixed cell, 9 runs (cell with vacuum): from 36 s (56 atoms, 9 k-points, 6 steps) to 2.3 min (84 atoms, 6 k-points, 13 steps) on 16 vCPUs (AMD EPYC), summing to 10 min.", "r²SCAN single point, 11 runs (cell with vacuum): from 17 s (56 atoms, 6 k-points) to 74 s (84 atoms, 12 k-points) on 16 vCPUs (AMD EPYC), summing to 7.0 min.", "r²SCAN single point, 4 runs: from 29 s (28 atoms, 36 k-points) to 39 s (28 atoms, 48 k-points) on 4 vCPUs (AMD EPYC), summing to 2.3 min.", "r²SCAN single point with band energies, 4 runs (84 atoms, cell with vacuum): from 2.1 min to 2.2 min (both of those: 12 k-points, bands at 18 k-points) on 16 vCPUs, summing to 8.6 min.", "r²SCAN single point with band energies, 2 runs (28 atoms, bands at 1 k-point): 20 s (18 k-points) and 29 s (24 k-points) on 4 vCPUs (AMD EPYC).", "HSE06 single point with band energies (28 atoms, 18 k-points, bands at 2 k-points): 38 s on 16 vCPUs (AMD EPYC).", "HSE06 single point, 3 runs (56 atoms, cell with vacuum): from 22 min to 47 min (both of those: 6 k-points) on 16 vCPUs, summing to 1.7 h.", "Together these used 40 vCPU-hours.", "These runs were for 5 cuts of its faces together."]}}